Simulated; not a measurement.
{"formula": "Ba2Zn2Sb2O", "space_group": "P6_3/mmc", "property": "Seebeck coefficient against doping and temperature", "of": {"carriers": "electrons"}, "method": {"name": "Boltzmann equation at a constant relaxation time, on HSE06's bands with spin–orbit coupling, as our own script fitted them to its levels and r²SCAN's", "program": "The DFT code and BoltzTraP2 26.3.1", "known_error": "In our tests on 16 doped crystals with gaps under 1 eV in r²SCAN, it missed 66 measured coefficients by 20 μV/K in the median, and nine in ten by under 70. Our checks add no k-points between the lines that a note describes, so a value can occasionally be off by several times what they show, above all where many bands cross near an edge, as in a supercell."}, "notes": ["Each mass is that of one parabolic band with as many electrons and the same conductivity or Seebeck coefficient. Those are of the electrons alone, and count the undoped crystal's own among them.", "The values without an axis are for grains of all orientations side by side.", "While one sign of carrier conducts, the coefficient depends on how the relaxation time changes with energy, and not on its length. The second set of values has scattering in proportion to the density of states, which in doped crystals missed measurements by more, nearly always falling short, and sometimes had the wrong sign.", "The highest power factor is sought among the dopings of 10¹⁷ to 10²¹ per cm³ that give the coefficient the carriers' own sign, and leave the Fermi level within 0.5 eV of the gap.", "Doping only moves the Fermi level in the static crystal's bands, which is crude at 10²¹ per cm³. Phonon drag and polarons are left out, and whether the crystal can be so doped or so heated isn't calculated.", "The remaining notes are on the crystal's structure and ground state.", "The gap of an oxide of Zn, Cd, In or tetravalent Sn in r²SCAN+rVV10 is often half the real one.", "With spin–orbit coupling a gap in r²SCAN+rVV10 is usually too narrow, so it needn't be nearer the real one than the gap without."], "caution": "Some of these results are doubtful; see the notes after them.", "structure": {"cell": {"a": 4.578, "c": 20.086}, "sites": [["Ba", "2a", 0, 0, 0], ["Ba", "2b", 0, 0, 0.25], ["Zn", "4f", "1/3", "2/3", 0.1493], ["Sb", "4f", "1/3", "2/3", 0.6134], ["O", "2c", "1/3", "2/3", 0.25]], "relaxed_in": "r²SCAN+rVV10", "starting_structure": "a calculated one from the Open Quantum Materials Database"}, "values": {"net_doping_per_cm3": [1e+18, 1e+19, 1e+20, 1e+21], "seebeck_coefficient_microvolt_per_K": {"300 K": [-472, -277, -108, -29], "600 K": [-563, -366, -180, -56], "900 K": [-563, -419, -228, -80]}, "seebeck_coefficient_with_scattering_by_density_of_states_microvolt_per_K": {"300 K": [-426, -233, -74, -6], "600 K": [-512, -316, -134, -22], "900 K": [-362, -363, -176, -41]}, "seebeck_coefficient_by_axis_microvolt_per_K": {"a": {"300 K": [-472, -277, -108, -32], "600 K": [-563, -366, -180, -60], "900 K": [-565, -422, -231, -86]}, "c": {"300 K": [-473, -278, null, 1], "600 K": [null, null, null, null], "900 K": [null, null, null, null]}}, "conductivity_over_relaxation_time_1e18_per_ohm_m_s": {"300 K": [0.1, 1.0, 9.7, 75], "600 K": [0.096, 0.96, 9.3, 74], "900 K": [0.097, 0.9, 8.7, 72]}, "conductivity_over_relaxation_time_by_axis_1e18_per_ohm_m_s": {"a": {"300 K": [0.13, 1.3, 13, 100], "600 K": [0.13, 1.3, 12, 100], "900 K": [0.13, 1.2, 12, 99]}, "c": {"300 K": [0.039, 0.39, null, 21], "600 K": [null, null, null, null], "900 K": [null, null, null, null]}}, "undoped_seebeck_coefficient_microvolt_per_K": {"600 K": -44, "900 K": -98}, "undoped_seebeck_coefficient_with_scattering_by_density_of_states_microvolt_per_K": {"600 K": 535, "900 K": 303}, "undoped_seebeck_coefficient_by_axis_microvolt_per_K": {"a": {"600 K": -29, "900 K": -97}, "c": {"600 K": null, "900 K": null}}, "undoped_conductivity_over_relaxation_time_1e18_per_ohm_m_s": {"600 K": 0.0013, "900 K": 0.037}, "undoped_conductivity_over_relaxation_time_by_axis_1e18_per_ohm_m_s": {"a": {"600 K": 0.0017, "900 K": 0.049}, "c": {"600 K": null, "900 K": null}}, "undoped_carriers_of_each_sign_per_cm3": {"600 K": 6500000000000000.0, "900 K": 2.2e+17}, "fermi_level_above_the_conduction_band_bottom_eV": {"300 K": [-0.08, -0.01, 0.08, 0.37], "600 K": [-0.21, -0.09, 0.06, 0.36], "900 K": [-0.36, -0.19, 0.01, 0.35]}, "conductivity_mass_in_electron_masses": {"300 K": [0.28, 0.28, 0.29, 0.38], "600 K": [0.29, 0.29, 0.3, 0.38], "900 K": [0.31, 0.31, 0.32, 0.39]}, "seebeck_mass_in_electron_masses": {"300 K": [0.85, 0.85, 0.85, 0.96], "600 K": [0.86, 0.86, 0.86, 0.94], "900 K": [0.87, 0.87, 0.88, 0.93]}, "highest_power_factor_over_relaxation_time_1e10_W_per_m_K2_s": {"300 K": 12, "600 K": 31, "900 K": 55}, "doping_at_that_power_factor_per_cm3": {"300 K": 7e+19, "600 K": 2e+20, "900 K": 3e+20}, "seebeck_coefficient_at_that_power_factor_microvolt_per_K": {"300 K": -134, "600 K": -139, "900 K": -140}, "gap_of_these_bands_eV": 0.85}, "ground_state": {"method": "r²SCAN+rVV10", "program": "dft", "energy_above_hull_meV_per_atom": 0, "magnetic_order": "none"}, "notes_on_the_results": {"notes": ["The bands are r²SCAN's, corrected by a fit to HSE06's own levels at 34 k-points. Near the edges the fit misses a point that is left out of it by about 2 meV, on average.", "The bands have a gap of 0.85 eV, against a gap of 0.65 eV in r²SCAN with spin–orbit coupling.", "The sums count the calculated bands' states within 1.2 eV of the band edges, with BoltzTraP2's limit on the Fermi function's argument (fd._FD_XMAX) set to 60. For the second set, our script finds the mean squared velocity at each energy in bins of 0.005 meV, on up to eight randomly shifted k-meshes.", "BoltzTraP2 interpolated the bands from 197 k-points that symmetry leaves distinct, and misses further points near the edges by about 2 meV. The crystal's lattice planes lie up to 20.1 Å apart, so each k-point near a band edge was put on a line of 16 across the zone, at right angles to those planes. As a check, the sums were repeated with lines of half as many, and with a Fourier series that is smoother from one line to the next, each time with other random shifts. That changes the given tables of Seebeck coefficients and conductivities by 5% or less, with a coefficient's size taken as at least 86 μV/K and at most 500. Any that it changes by over 5%, or doesn't give, is null, as is an axis's coefficient wherever its conductivity is. So is any mass or power factor that rests on one, or itself changes by over 10%, or whose best doping isn't settled.", "The undoped crystal's own electrons and holes change the coefficient by 10 μV/K or more up to 10¹⁸ per cm³ at 900 K, and the second set's often at heavier doping and lower temperature too. Those values hang on the gap, and on giving electrons and holes the same relaxation time.", "The undoped values hang on the gap, and the coefficient above all on the assumption that electrons and holes have the same relaxation time. At 600 and 900 K the two sets disagree even in its sign, so the bands alone don't settle it. At 600 K they hold only for a perfect crystal, since a real one's defects can outnumber so few carriers. At 300 K so few carriers cross the gap that they aren't given."]}, "run_times": {"this_property": ["r²SCAN single point, 2 runs (14 atoms): 13 s (50 k-points) and 23 s (128 k-points) on 4 vCPUs (AMD EPYC).", "r²SCAN single point with band energies (14 atoms, 98 k-points, bands at 52 k-points): 10 s on 16 vCPUs (AMD EPYC).", "r²SCAN single point with band energies (14 atoms, 98 k-points, bands at 8 k-points): 19 s on 4 vCPUs (AMD EPYC).", "r²SCAN+SOC single point with band energies, 5 runs (14 atoms, 98 k-points): from 13 s (bands at 4 k-points) to 76 s (bands at 53 k-points) on 16 vCPUs (Intel Xeon), summing to 3.6 min.", "Gaussian-process model of a hybrid's correction to the bands, 3 runs: 1 s each on 4 vCPUs (AMD EPYC), summing to 3 s.", "HSE06+SOC single point with band energies, 3 runs (14 atoms, 16 k-points, light settings): from 82 s (bands at 12 k-points) to 3.4 min (bands at 9 k-points) on 32 vCPUs, summing to 6.8 min.", "r²SCAN+SOC single point with band energies, 2 runs (14 atoms, 98 k-points, bands at 56 k-points): 34 s each on 16 vCPUs (Intel Xeon).", "BoltzTraP2, band interpolation and Boltzmann transport, 3 runs (14 atoms, 14 bands): from 21 s (113 irreducible k-points) to 55 s (197 irreducible k-points) on 4 vCPUs (AMD EPYC), summing to 2.0 min.", "Together these used 5.1 vCPU-hours."]}}